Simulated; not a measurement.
{"material": "Co(0001) on La₂O₃(0001) (A-type sesquioxide structure)", "family": "metal films on oxides and halides", "design": {"metal": "Co(0001)", "substrate": "La2O3(0001)"}, "interface": "Co(0001) on La₂O₃(0001) (A-type sesquioxide structure)", "metal_structure": "hcp", "model": "A clean film on a clean face, at 0 K. It is strained to a common cell with at least six of its atoms to a layer, and never to a smaller one or a multiple of that, even where the two lattices match, so it usually meets the face at many different sites. The work of adhesion is the work to part them, or twice the metal's surface energy if that is less. The contact angle follows from it by the Young–Dupré equation.", "method": "r²SCAN+rVV10 with PAW at 450 eV, in the DFT code. The learned potential PET-MAD searched for the face's reconstruction and the film's placing, and DFT relaxed the lowest that it found, with the ceramic's lower half held and the film's outer layers rigid. There is no dipole correction. Each material's crystal and surface energy, and an insulator's band edges, were calculated once beforehand, and aren't among this design's timed runs.", "check_against_measurements": {"summary": "The work of adhesion was compared with published wetting, mostly read at second hand (Harding 1970, Ogino 1973, Li 1992, Gladkikh 2015, and others). Nearly all is of liquid drops, whose works were divided by 0.78, the median ratio of the liquids' measured tensions to the calculated surface energies. On 46 pairs, changes were 0.73 J/m² off, against 0.84 for predicting none, but changes of substrate alone were no better than predicting none, and Fe, Co and Ni on silica came out about 1 J/m² too low. So the least change is supported only for a change of metal. A single contact angle, fitted to all pairs, does better, at 0.60. Pairs that reacted in the laboratory were left out, though some are allowed here, such as Ti on MgO. The angle was not scored, and the height and the barrier are unchecked. Three pairs that were found later, on Y₂O₃ and BaTiO₃, were missed by 0.4 to 0.6 J/m², and leave those figures nearly as they are. Only 16 of the listed crystals were compared, so the rest are unchecked, as are films of Sb, Bi and compounds.", "properties": {"work of adhesion": {"bar": "missed, with an error in a change of 0.73 J/m² where at most 0.45 was allowed, and 73% of signs right where 80% were needed", "least_change_taken_as_resolved": "0.8 J/m²"}}, "failed": {"a work of adhesion's change between two substrates": "an error in a change of 0.68 J/m², against a bar of 0.45 and 0.60 for predicting no change"}}, "known_limit": "The work to part is the strained film's, while the metal's surface energy is the unstrained one. The contact angle, the cap on the work of adhesion and any interface energy therefore mix the two, and may be biased where the strain changes the film's area by over 5%, as it does in this cell. The size of that bias wasn't calculated.", "warnings": ["The pair was screened for reactions by a potential with no spin, which can miss this metal's."], "caution": "Some of these results are doubtful; see the notes after them.", "work_of_adhesion_J_per_m2": 1.23, "work_to_part_J_per_m2": 1.23, "work_to_part_before_sides_relax_J_per_m2": 1.59, "work_to_part_by_PET_MAD_J_per_m2": 1.55, "given_back_as_sides_relax_J_per_m2": {"film": 0.24, "ceramic": 0.12}, "contact_angle_degrees": 121, "metal_surface_energy_J_per_m2": 2.55, "ceramic_surface_energy_mean_of_both_faces_J_per_m2": 0.98, "first_layer_above_highest_ceramic_atom_angstrom": 1.8, "first_layer_to_nearest_ceramic_atom": {"Co–O": {"least_angstrom": 2.11, "mean_angstrom": 2.5, "film_atoms": 7, "film_atoms_near_the_least": 4, "near_means_within_angstrom": 0.35}, "Co–La": {"least_angstrom": 2.9, "mean_angstrom": 3.15, "film_atoms": 7, "film_atoms_near_the_least": 5, "near_means_within_angstrom": 0.35}}, "in_the_top_angstrom_of_a_cell_of_the_bare_face": "1 O and 1 La", "area_angstrom2": 40.1, "film_principal_strains": [0.0436, 0.0436], "angle_as_laid_between_film_shortest_in_plane_bond_and_face_shortest_repeat_degrees": 10.9, "k_mesh": [4, 4, 1], "electron_barrier_with_HSE06_edges_eV": 1.88, "ceramic_HSE06_gap_on_its_mesh_eV": 5.29, "barrier_range_over_the_middle_atoms_eV": 0.35, "barrier_definition": "The bulk's HSE06 conduction edge, lined up on the electrostatic potential at the slab's middle atoms, less the slab's r²SCAN+rVV10 Fermi level. The range is the span of those atoms' line-ups. That span is between single sites of a thin, relaxed slab, and isn't the mean's error. In 173 test designs the innermost atoms alone moved the mean by at most about 0.25 eV.", "bulk_HSE06_and_r2SCAN_edges_seconds_on_16_CPUs": 53, "structure_relaxed_by_PET_MAD": {"cell_angstrom": [[-5.893, -3.402, 0.0], [0.0, -6.805, 0.0], [0.0, 0.0, 29.116]], "elements": ["O", "O", "O", "La", "La", "La", "O", "O", "O", "La", "La", "La", "O", "O", "O", "O", "O", "O", "La", "La", "La", "O", "O", "O", "La", "La", "La", "O", "O", "O", "Co", "Co", "Co", "Co", "Co", "Co", "Co", "Co", "Co", "Co", "Co", "Co", "Co", "Co", "Co", "Co", "Co", "Co", "Co", "Co", "Co", "Co", "Co", "Co", "Co", "Co", "Co", "Co"], "positions_angstrom": [[-3.923, -4.532, 5.5], [-1.959, -7.935, 5.5], [-5.888, -7.935, 5.5], [-1.947, -5.658, 6.103], [-5.876, -5.658, 6.103], [-3.911, -9.06, 6.103], [-3.948, -6.819, 7.606], [-1.983, -3.417, 7.606], [-0.019, -0.014, 7.606], [-3.925, -4.534, 9.084], [-1.96, -7.936, 9.084], [-5.889, -7.936, 9.084], [-1.964, -5.67, 9.743], [-0.0, -2.268, 9.743], [-3.929, -2.268, 9.743], [-3.937, -4.554, 11.536], [-1.944, -7.915, 11.523], [-0.013, -4.543, 11.579], [-1.993, -5.661, 12.175], [-5.909, -5.671, 12.175], [-3.893, -2.274, 12.183], [-3.877, -6.896, 13.763], [-2.032, -3.295, 13.696], [0.038, -6.844, 13.833], [-3.982, -4.544, 15.335], [-1.943, -1.115, 15.245], [0.037, -4.586, 15.146], [-1.953, -5.563, 15.82], [-0.035, -2.408, 15.861], [-3.898, -2.252, 16.239], [-1.837, -5.144, 17.711], [-3.531, -6.921, 17.973], [-2.736, -9.337, 17.826], [-5.079, -8.948, 17.817], [-4.323, -11.346, 18.088], [-6.866, -10.798, 17.986], [-6.027, -6.27, 17.734], [-2.819, -10.806, 19.71], [-4.705, -6.028, 19.764], [-3.778, -8.408, 19.773], [-6.314, -7.907, 19.614], [-5.486, -10.264, 19.776], [-2.121, -6.39, 19.741], [-7.162, -12.319, 19.702], [-1.825, -4.984, 21.612], [-3.508, -6.928, 21.612], [-2.667, -9.358, 21.612], [-5.192, -8.872, 21.612], [-4.35, -11.302, 21.612], [-6.876, -10.816, 21.612], [-6.034, -6.442, 21.612], [-2.947, -10.816, 23.616], [-4.631, -5.956, 23.616], [-3.789, -8.386, 23.616], [-6.315, -7.9, 23.616], [-5.473, -10.33, 23.616], [-2.105, -6.442, 23.616], [-7.156, -12.274, 23.616]]}, "structure_relaxed_by_DFT": {"cell_angstrom": [[-5.893, -3.402, 0.0], [0.0, -6.805, 0.0], [0.0, 0.0, 29.116]], "elements": ["O", "O", "O", "La", "La", "La", "O", "O", "O", "La", "La", "La", "O", "O", "O", "O", "O", "O", "La", "La", "La", "O", "O", "O", "La", "La", "La", "O", "O", "O", "Co", "Co", "Co", "Co", "Co", "Co", "Co", "Co", "Co", "Co", "Co", "Co", "Co", "Co", "Co", "Co", "Co", "Co", "Co", "Co", "Co", "Co", "Co", "Co", "Co", "Co", "Co", "Co"], "positions_angstrom": [[-3.923, -4.532, 5.5], [-1.959, -7.935, 5.5], [-5.888, -7.935, 5.5], [-1.947, -5.658, 6.103], [-5.876, -5.658, 6.103], [-3.911, -9.06, 6.103], [-3.948, -6.819, 7.606], [-1.983, -3.417, 7.606], [-0.019, -0.014, 7.606], [-3.925, -4.534, 9.084], [-1.96, -7.936, 9.084], [-5.889, -7.936, 9.084], [-1.964, -5.67, 9.743], [0.0, -2.268, 9.743], [-3.929, -2.268, 9.743], [-3.93, -4.548, 11.519], [-1.929, -7.903, 11.518], [-0.025, -4.519, 11.564], [-1.991, -5.655, 12.185], [-5.889, -5.654, 12.185], [-3.901, -2.255, 12.172], [-3.88, -6.885, 13.658], [-2.074, -3.263, 13.652], [0.099, -6.785, 13.735], [-3.955, -4.463, 15.249], [-1.934, -1.088, 15.156], [0.043, -4.539, 15.078], [-1.972, -5.565, 15.646], [-0.008, -2.334, 15.678], [-3.867, -2.146, 16.107], [-1.827, -5.12, 17.703], [-3.543, -6.973, 18.026], [-2.704, -9.404, 17.871], [-5.107, -8.994, 17.837], [-4.319, -11.377, 18.121], [-6.831, -10.792, 18.056], [-6.028, -6.297, 17.727], [-2.851, -10.863, 19.804], [-4.701, -6.051, 19.859], [-3.762, -8.456, 19.826], [-6.295, -7.936, 19.628], [-5.453, -10.324, 19.884], [-2.123, -6.418, 19.832], [-7.156, -12.333, 19.787], [-1.822, -5.009, 21.814], [-3.505, -6.953, 21.814], [-2.664, -9.383, 21.814], [-5.189, -8.897, 21.814], [-4.347, -11.328, 21.814], [-6.873, -10.841, 21.814], [-6.031, -6.467, 21.814], [-2.944, -10.841, 23.817], [-4.628, -5.981, 23.817], [-3.786, -8.411, 23.817], [-6.312, -7.925, 23.817], [-5.47, -10.355, 23.817], [-2.102, -6.467, 23.817], [-7.153, -12.3, 23.817]]}, "notes_on_the_results": {"warnings": ["The ceramic's top, from which the height is taken, is at its highest O, and 0.32 Å above the bare face's. Of the atoms in its outer 1 Å, 1 of 3 O has risen by 0.32 Å and 1 of 3 O has sunk by 0.12 Å. The rest have kept their heights within 0.1 Å."]}, "run_times": ["search of a film's placings with PET-MAD (58 atoms): 42 s on 16 vCPUs (AMD EPYC).", "r²SCAN+rVV10 relaxation of a slab, 5 runs (28 to 58 atoms): 74 to 284 s each on 16 vCPUs (AMD EPYC, Intel Xeon).", "r²SCAN+rVV10 levels of a slab (58 atoms): 73 s on 16 vCPUs (AMD EPYC)."]}